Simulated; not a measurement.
{"formula": "Ir3InAl2", "space_group": "P4/mmm", "property": "plasma frequency and Fermi velocity", "method": {"name": "r²SCAN", "program": "The DFT code and BoltzTraP2 26.3.1", "known_error": "In our tests on 28 metals, its plasma frequencies missed the measured ones by 13% in the median and were mostly too high, most of all in the magnets Fe and FeSn, at 1.7 and 2.6 times the measured."}, "notes": ["BoltzTraP2 interpolated the bands from 225 irreducible k-points. The sums over the Fermi surface are at 300 K, without spin–orbit coupling. The plasma frequency is Drude's, unscreened. All electrons are taken to have one mean free path λ, which isn't calculated. Correlations that make electrons heavier are left out."], "structure": {"cell": {"a": 2.979, "c": 9.847}, "sites": [["Ir", "1a", 0, 0, 0], ["Ir", "2g", 0, 0, 0.3039], ["In", "1d", 0.5, 0.5, 0.5], ["Al", "2h", 0.5, 0.5, 0.1566]], "relaxed_in": "r²SCAN", "starting_structure": "a calculated one from the Alexandria database"}, "values": {"plasma_frequency_eV": 5.44, "rms_fermi_velocity_1e5_m_per_s": 7.25, "resistivity_times_mean_free_path_1e-16_ohm_m2": 14.2, "lowest_plasma_frequency_eV": 5.4, "highest_plasma_frequency_eV": 5.46, "resistivity_times_mean_free_path_along_best_axis_1e-16_ohm_m2": 11.5, "resistivity_times_mean_free_path_along_worst_axis_1e-16_ohm_m2": 16.1}, "ground_state": {"method": "r²SCAN", "program": "dft", "energy_above_hull_meV_per_atom": 17, "magnetic_order": "none"}, "notes_on_the_results": {"notes": ["The plasma frequency is 5.46 eV in the ab plane and 5.40 along c, with a root mean square of 5.44. On their own k-mesh, these sums have 0.31 states per eV and atom at the Fermi level.", "The resistivity times λ is 16.1 × 10⁻¹⁶ Ω m² in the ab plane and 11.5 along c, with a harmonic mean of 14.2."]}, "run_times": {"this_property": ["r²SCAN single point with band energies, 3 runs (6 atoms, 484 k-points): from 8 s (bands at 98 k-points) to 13 s (bands at 225 k-points) on 4 vCPUs (AMD EPYC), summing to 33 s.", "BoltzTraP2, band interpolation and Boltzmann transport, 2 runs (6 atoms, 6 bands): 16 s (98 irreducible k-points) and 16 s (225 irreducible k-points) on 4 vCPUs (Intel Xeon).", "Together these used 4.3 vCPU-minutes."]}}